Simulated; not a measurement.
{"formula": "Y2CuAl", "space_group": "Fm-3m", "property": "plasma frequency and Fermi velocity", "method": {"name": "r²SCAN", "program": "The DFT code and BoltzTraP2 26.3.1", "known_error": "In our tests on 28 metals, its plasma frequencies missed the measured ones by 13% in the median and were mostly too high, most of all in the magnets Fe and FeSn, at 1.7 and 2.6 times the measured."}, "notes": ["BoltzTraP2 interpolated the bands from 84 irreducible k-points. The sums over the Fermi surface are at 300 K, without spin–orbit coupling. The plasma frequency is Drude's, unscreened. All electrons are taken to have one mean free path λ, which isn't calculated. Correlations that make electrons heavier are left out."], "caution": "The crystal's structure or ground state is in some doubt; see the notes after the results.", "values": {"plasma_frequency_eV": 3.1, "rms_fermi_velocity_1e5_m_per_s": 3.53, "resistivity_times_mean_free_path_1e-16_ohm_m2": 18.9}, "structure": {"cell": {"a": 7.132}, "sites": [["Y", "8c", 0.25, 0.25, 0.25], ["Cu", "4a", 0, 0, 0], ["Al", "4b", 0.5, 0.5, 0.5]], "relaxed_in": "r²SCAN", "starting_structure": "a calculated one from the Alexandria database"}, "ground_state": {"method": "r²SCAN", "program": "dft", "energy_above_hull_meV_per_atom": 60, "magnetic_order": "none"}, "notes_on_the_results": {"notes": ["On their own k-mesh, these sums have 0.67 states per eV and atom at the Fermi level.", "The remaining notes are on the crystal's structure and ground state.", "Another structure of this formula, one from Alexandria in space group P4/mmm, lies 24 meV per atom below the crystal."]}, "run_times": {"this_property": ["r²SCAN single point with band energies, 3 runs (4 atoms, 8×8×8 k-mesh): from 12 s (bands at 320 k-points) to 22 s (bands at 84 k-points) on 4 vCPUs (Intel Xeon), summing to 53 s.", "BoltzTraP2, band interpolation and Boltzmann transport, 2 runs (4 atoms): 4 s (3 bands, 35 irreducible k-points) and 5 s (4 bands, 84 irreducible k-points) on 4 vCPUs (Intel Xeon).", "Together these used 4.1 vCPU-minutes."]}}